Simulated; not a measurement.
{"material": "P6₃/mmc NiAs(10-10) on P-6m2 MoC(10-10)", "family": "joints between two conductors", "design": {"substrate": "MoC", "film": "NiAs", "fit": 1}, "method": "One abrupt interface between two stoichiometric slabs in vacuum, at 0 K, with the film strained to the substrate. Indices are on the axes of each space group's standard setting. Each crystal was relaxed beforehand in r²SCAN+rVV10 in VASP. The learned potential PET-MAD ranked its faces and endings, and with D3 chose the arrangement, and but for magnetic metals and some other magnets set the film's thinning and inner displacements and each slab's far face, which DFT holds as they are. r²SCAN+rVV10 in our DFT code (PAW, 480 eV, dipole correction) relaxed up to 6 Å on each side of the interface, and the same atoms of each slab alone, for up to three pairs of endings. The values are those of the pair with the highest work of separation less the cost of its two cuts, which is the potential's less what the bare slabs gain in DFT.", "check_against_measurements": {"summary": "The works were compared with published values for 30 pairs. The 6 pairs of solid elements, whose values rest on estimated surface energies, were 0.27 J/m² off (root mean square), but the 24 of a metal on a carbide, nitride or boride, mostly measured as liquid drops and then raised by 28% (the median by which the solid metals' calculated surface energies exceed their liquids' measured surface tensions), were 1.3 J/m² too high on average, and their differences hardly beat predicting none (1.15 against 1.26 J/m²). The work functions of 41 faces, nearly all of elements, were 0.31 eV off, and 0.11 eV too low on average. Works between other compounds, and the distance, are unchecked. About a fifth of the library was added after this comparison: most of its magnets, ordered alloys and semimetals, every crystal of over 24 atoms, and those with Pr, Nd or a noble gas.", "properties": {"work of separation": {"bar": "missed, with an error in a change of 1.18 J/m², against a bar of 0.45 and 1.44 for predicting no change", "least_change_taken_as_resolved": "1.45 J/m²"}, "contact potential": {"bar": "missed, with an error in a change of 0.41 eV, against a bar of 0.30 and 0.82 for predicting no change", "least_change_taken_as_resolved": "0.45 eV"}}}, "warnings": ["Nothing tests how far the two crystals would react in time, or whether this interface could be grown. Other faces, endings or oxygen contents can give very different values."], "substrate": {"formula": "MoC", "space_group": "P-6m2", "lattice_lengths_A": [2.909, 2.909, 2.82], "face": "(10-10)", "cells_in_the_ending": 1, "outer_planes_before_relaxing": "C, Mo at 0.8 Å, C at 2.5 Å", "on_the_relaxed_bare_face": "each element's outermost atom lies at a depth of 0.0 Å for C and 0.6 Å for Mo", "bare_work_function_eV": 5.36}, "film": {"formula": "NiAs", "space_group": "P6_3/mmc", "lattice_lengths_A": [3.593, 3.593, 4.999], "face": "(10-10)", "cells_in_the_ending": 1, "outer_planes_before_relaxing": "As, Ni₂ at 1.0 Å, As at 2.1 Å", "on_the_relaxed_bare_face": "each element's outermost atom lies at a depth of 0.0 Å for As and 1.1 Å for Ni", "note": "The lattice lengths are the unstrained crystal's, and the bare levels the strained film's.", "bare_work_function_eV": 5.07}, "fit": "4 cells of NiAs(10-10) on 9 of MoC(10-10), with [2-423] along [1-210], in 73.8 Å² and 154 atoms; the film is strained by +3.2% and −0.5% in the plane and −1.2% along its normal", "values": {"work_of_separation_J_per_m2": 2.4, "shortest_distance_across_A": 1.87, "contact_potential_eV": -0.29}, "standard_errors": {}, "definitions": {"work_of_separation_J_per_m2": "The energy to part the interface into two relaxed slabs, with the film still strained.", "shortest_distance_across_A": "The shortest distance between an atom of the substrate and one of the film.", "contact_potential_eV": "The film's work function less the substrate's, on the bare faces that join."}, "search": ["the learned potential PET-MAD, with D3's dispersion, relaxed 32 placings, and has a work of separation of 2.37 J/m² for this one", "MoC ends, before relaxing and in one cell of its face, in C, Mo at 0.8 Å, C at 2.5 Å", "NiAs ends, before relaxing and in one cell of its face, in As, Ni₂ at 1.0 Å, As at 2.1 Å"], "other_endings": [], "bonding": "shortest distance across 1.87 Å (As–C, the film's atom first); contacts within 1.17 times their covalent radii and 0.7 Å of both atoms' shortest: As–C 6.8 per nm² at 1.87–2.08 Å, Ni–C 9.5 per nm² at 1.92–2.24 Å, Ni–Mo 2.7 per nm² at 2.60 Å", "structure": {"cell_A": [[0.0, 8.726, 0.0], [-8.459, -2.909, 0.0], [0.0, 0.0, 38.4]], "symbols": "Mo C Mo C Mo C Mo C Mo C Mo C Mo C Mo C Mo C Mo C Mo C Mo C Mo C Mo C Mo C Mo C Mo C Mo C Mo C Mo C Mo C Mo C Mo C Mo C Mo C Mo C Mo C Mo C Mo C Mo C Mo C Mo C Mo C Mo C Mo C Mo C Mo C Mo C Mo C Mo C Mo C Mo C Mo C Mo C Mo C As Ni Ni As As Ni Ni As As Ni Ni As As Ni Ni As As Ni Ni As As Ni Ni As As Ni Ni As As Ni Ni As As Ni Ni As As Ni Ni As As Ni Ni As As Ni Ni As As Ni Ni As As Ni Ni As As Ni Ni As As Ni Ni As", "substrate_atoms": 90, "positions_from_the_learned_potential_A": [[-5.64, 2.9, 7.66], [-4.23, 1.45, 8.36], [-5.64, 1.45, 10.09], [-4.23, 0.0, 10.93], [-5.64, 2.91, 12.61], [-4.23, 1.45, 13.45], [-5.64, 1.46, 15.12], [-4.23, 0.0, 15.94], [-5.66, 0.01, 17.62], [-4.23, 1.42, 18.3], [-5.64, 5.81, 7.66], [-4.23, 4.36, 8.36], [-5.64, 4.36, 10.09], [-4.23, 2.91, 10.93], [-5.64, 5.82, 12.61], [-4.23, 4.36, 13.45], [-5.63, 4.36, 15.12], [-4.23, 2.9, 15.95], [-5.64, 2.9, 17.66], [-4.21, 4.34, 18.4], [-5.64, -0.0, 7.66], [-4.23, 7.27, 8.36], [-5.64, -1.45, 10.09], [-4.23, 5.82, 10.93], [-5.64, -0.0, 12.61], [-4.23, -1.45, 13.45], [-5.64, -1.46, 15.13], [-4.23, 5.82, 15.94], [-5.61, 5.79, 17.62], [-4.23, -1.44, 18.45], [-2.82, 2.9, 7.66], [-1.41, 1.45, 8.36], [-2.82, 1.45, 10.09], [-1.41, 0.0, 10.93], [-2.82, 2.91, 12.61], [-1.41, 1.45, 13.45], [-2.82, 1.46, 15.12], [-1.41, 0.01, 15.94], [-2.8, 0.01, 17.61], [-1.37, 1.49, 18.51], [-2.82, 5.81, 7.66], [-1.41, 4.36, 8.36], [-2.82, 4.36, 10.09], [-1.41, 2.91, 10.93], [-2.82, 5.82, 12.61], [-1.41, 4.36, 13.45], [-2.82, 4.36, 15.12], [-1.4, 2.91, 15.95], [-2.82, 2.9, 17.64], [-1.4, 4.39, 18.24], [-2.82, -0.0, 7.66], [-1.41, 7.27, 8.36], [-2.82, 7.27, 10.09], [-1.41, 5.82, 10.93], [-2.82, -0.0, 12.61], [-1.41, 7.27, 13.45], [-2.82, 7.27, 15.12], [-1.42, 5.82, 15.93], [-2.83, 5.82, 17.62], [-1.47, 7.27, 18.39], [-0.0, 2.9, 7.66], [-7.05, -1.46, 8.36], [-0.0, 1.45, 10.09], [-7.05, 5.82, 10.93], [0.0, 2.91, 12.61], [-7.05, -1.45, 13.45], [-8.46, -1.45, 15.13], [-7.05, 5.82, 15.95], [-0.02, 8.72, 17.64], [-7.04, -1.48, 18.45], [-0.0, 5.81, 7.66], [-7.05, 1.45, 8.36], [-0.0, 4.36, 10.09], [-7.05, 0.0, 10.93], [0.0, 5.82, 12.61], [-7.05, 1.45, 13.45], [-8.46, 1.46, 15.12], [-7.06, -0.0, 15.96], [-8.44, 0.0, 17.65], [-7.06, 1.48, 18.42], [-0.0, 8.72, 7.66], [-7.05, 4.36, 8.36], [-0.0, 7.27, 10.09], [-7.05, 2.91, 10.93], [0.0, 8.73, 12.61], [-7.05, 4.36, 13.45], [-8.46, 4.36, 15.11], [-7.04, 2.91, 15.95], [-8.44, 2.91, 17.61], [-7.06, 4.38, 18.3], [-4.44, 4.27, 30.74], [-4.47, 2.13, 29.68], [-6.52, 3.5, 29.69], [-0.21, 5.72, 28.94], [-5.5, 2.82, 27.72], [-5.49, 0.63, 26.78], [-7.62, 2.1, 26.79], [-7.61, 4.27, 25.78], [-4.44, 4.27, 24.74], [-4.46, 2.08, 23.75], [-6.51, 3.6, 23.82], [-8.42, 2.68, 22.83], [-5.54, 2.88, 21.65], [-3.74, 3.82, 20.18], [-5.53, 5.17, 21.06], [-7.57, 4.62, 20.13], [-2.32, 7.18, 30.74], [-2.35, 5.04, 29.68], [-4.4, 6.41, 29.69], [-6.55, 5.72, 28.94], [-3.38, 5.73, 27.72], [-3.37, 3.54, 26.78], [-5.5, 5.0, 26.79], [-5.49, -1.55, 25.78], [-2.32, 7.18, 24.74], [-2.27, 5.08, 23.62], [-4.44, 6.42, 23.75], [-6.64, 5.79, 22.91], [-3.33, 5.86, 21.58], [-0.99, 6.47, 21.08], [-2.79, 7.48, 19.88], [-5.65, -1.48, 19.96], [-6.55, 1.36, 30.74], [-6.58, -0.78, 29.68], [-0.18, 3.5, 29.69], [-2.32, 2.81, 28.94], [-7.61, -0.09, 27.72], [-7.6, -2.28, 26.78], [-1.27, 2.1, 26.79], [-1.27, 4.27, 25.78], [-6.55, 1.36, 24.74], [-6.57, -0.75, 23.73], [-0.32, 3.46, 23.71], [-2.49, 2.89, 22.68], [-7.83, -0.1, 21.6], [-5.65, 0.57, 21.18], [-7.47, 2.02, 20.27], [-1.34, 4.4, 20.12], [-0.21, 1.36, 30.74], [-0.24, 7.95, 29.68], [-2.29, 0.59, 29.69], [-4.44, -0.1, 28.94], [-1.27, -0.09, 27.72], [-1.26, 6.45, 26.78], [-3.39, -0.81, 26.79], [-3.38, 1.36, 25.78], [-0.21, 1.36, 24.74], [-0.28, 7.86, 23.64], [-2.31, 0.68, 23.69], [-4.4, -0.13, 22.91], [-1.37, 0.02, 21.53], [-8.34, -1.76, 19.97], [-1.88, 2.21, 20.51], [-3.72, 1.02, 20.08]], "relaxed_positions_A": [[-5.64, 2.9, 7.66], [-4.23, 1.45, 8.36], [-5.64, 1.45, 10.09], [-4.23, 0.0, 10.93], [-5.64, 2.91, 12.61], [-4.23, 1.45, 13.45], [-5.64, 1.46, 15.12], [-4.23, -0.0, 15.94], [-5.66, 0.0, 17.61], [-4.24, 1.42, 18.28], [-5.64, 5.81, 7.66], [-4.23, 4.36, 8.36], [-5.64, 4.36, 10.09], [-4.23, 2.91, 10.93], [-5.64, 5.82, 12.61], [-4.23, 4.36, 13.45], [-5.64, 4.36, 15.12], [-4.23, 2.9, 15.96], [-5.64, 2.9, 17.64], [-4.22, 4.32, 18.38], [-5.64, -0.0, 7.66], [-4.23, 7.27, 8.36], [-5.64, -1.45, 10.09], [-4.23, 5.82, 10.93], [-5.64, 0.0, 12.61], [-4.23, -1.45, 13.45], [-5.64, -1.45, 15.12], [-4.23, 5.82, 15.96], [-5.62, 5.8, 17.62], [-4.22, -1.45, 18.45], [-2.82, 2.9, 7.66], [-1.41, 1.45, 8.36], [-2.82, 1.45, 10.09], [-1.41, 0.0, 10.93], [-2.82, 2.91, 12.61], [-1.41, 1.45, 13.45], [-2.82, 1.46, 15.11], [-1.41, 0.01, 15.94], [-2.81, 0.0, 17.59], [-1.36, 1.49, 18.48], [-2.82, 5.81, 7.66], [-1.41, 4.36, 8.36], [-2.82, 4.36, 10.09], [-1.41, 2.91, 10.93], [-2.82, 5.82, 12.61], [-1.41, 4.36, 13.45], [-2.82, 4.36, 15.12], [-1.4, 2.91, 15.96], [-2.82, 2.9, 17.62], [-1.4, 4.39, 18.22], [-2.82, -0.0, 7.66], [-1.41, 7.27, 8.36], [-2.82, 7.27, 10.09], [-1.41, 5.82, 10.93], [-2.82, 0.0, 12.61], [-1.41, 7.27, 13.45], [-2.82, 7.27, 15.11], [-1.42, 5.82, 15.93], [-2.83, 5.82, 17.61], [-1.47, 7.28, 18.33], [-0.0, 2.9, 7.66], [-7.05, -1.46, 8.36], [-0.0, 1.45, 10.09], [-7.05, 5.82, 10.93], [0.0, 2.91, 12.61], [-7.05, -1.45, 13.45], [-8.46, -1.45, 15.12], [-7.05, 5.82, 15.95], [-0.02, 8.73, 17.61], [-7.03, -1.46, 18.45], [-0.0, 5.81, 7.66], [-7.05, 1.45, 8.36], [-0.0, 4.36, 10.09], [-7.05, 0.0, 10.93], [0.0, 5.82, 12.61], [-7.05, 1.45, 13.45], [-8.46, 1.46, 15.12], [-7.05, -0.0, 15.96], [-8.45, -0.0, 17.64], [-7.07, 1.49, 18.41], [-0.0, 8.72, 7.66], [-7.05, 4.36, 8.36], [-0.0, 7.27, 10.09], [-7.05, 2.91, 10.93], [0.0, 8.73, 12.61], [-7.05, 4.36, 13.45], [-8.46, 4.36, 15.11], [-7.05, 2.92, 15.96], [-8.46, 2.92, 17.59], [-7.07, 4.38, 18.29], [-4.41, 4.26, 30.74], [-4.45, 2.12, 29.68], [-6.5, 3.49, 29.69], [-0.18, 5.71, 28.94], [-5.47, 2.81, 27.72], [-5.46, 0.62, 26.78], [-7.59, 2.08, 26.78], [-7.59, 4.26, 25.78], [-4.41, 4.26, 24.74], [-4.46, 2.05, 23.72], [-6.48, 3.61, 23.79], [-8.39, 2.67, 22.85], [-5.52, 2.87, 21.64], [-3.77, 3.81, 20.17], [-5.55, 5.17, 21.04], [-7.58, 4.62, 20.11], [-2.3, 7.17, 30.74], [-2.33, 5.03, 29.68], [-4.38, 6.4, 29.69], [-6.53, 5.71, 28.94], [-3.36, 5.72, 27.72], [-3.35, 3.53, 26.78], [-5.48, 4.99, 26.78], [-5.47, -1.56, 25.78], [-2.3, 7.17, 24.74], [-2.25, 5.07, 23.59], [-4.43, 6.38, 23.76], [-6.64, 5.81, 22.89], [-3.34, 5.87, 21.57], [-0.98, 6.44, 21.09], [-2.74, 7.48, 19.87], [-5.65, -1.47, 19.96], [-6.53, 1.35, 30.74], [-6.56, -0.79, 29.68], [-0.15, 3.49, 29.69], [-2.3, 2.8, 28.94], [-7.59, -0.1, 27.72], [-7.58, -2.29, 26.78], [-1.25, 2.08, 26.78], [-1.24, 4.26, 25.78], [-6.53, 1.35, 24.74], [-6.52, -0.73, 23.69], [-0.28, 3.46, 23.71], [-2.45, 2.87, 22.71], [-7.79, -0.14, 21.61], [-5.62, 0.54, 21.24], [-7.44, 2.0, 20.3], [-1.34, 4.4, 20.09], [-0.18, 1.35, 30.74], [-0.22, 7.94, 29.68], [-2.27, 0.58, 29.69], [-4.41, -0.11, 28.94], [-1.24, -0.1, 27.72], [-1.23, 6.44, 26.78], [-3.36, -0.82, 26.78], [-3.36, 1.35, 25.78], [-0.18, 1.35, 24.74], [-0.25, 7.86, 23.64], [-2.28, 0.67, 23.7], [-4.31, -0.2, 22.89], [-1.34, 0.01, 21.54], [-8.37, -1.76, 19.94], [-1.9, 2.22, 20.52], [-3.75, 1.06, 20.07]], "largest_force_eV_per_A": 0.045}, "run_times": ["structure search with the learned potential PET-MAD and D3 (154 atoms): 260 s on 16 vCPUs (AMD EPYC).", "r²SCAN+rVV10 relaxation of a slab in our DFT code, 3 runs (64 to 154 atoms): 101 to 546 s each on 16 vCPUs (Intel Xeon).", "r²SCAN+rVV10 single point of a slab in our DFT code, 3 runs (64 to 154 atoms): 116 to 789 s each on 16 vCPUs (Intel Xeon)."]}